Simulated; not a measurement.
{"formula": "C8H8Cu2N8", "space_group": "P2_1/c", "property": "effective masses", "method": {"name": "r²SCAN+rVV10 without spin–orbit coupling or phonons, as the bare bands' conductivity masses, averaged over each edge's carriers at 300 K", "program": "The DFT code and BoltzTraP2 26.3.1", "known_error": "We have no test on bands as narrow as its holes', whose masses depend strongly on the functional, and whose real carriers often hop as small polarons, while in our tests the electrons' masses of 12 semiconductors were 8% off HSE06's."}, "notes": ["A carrier's mass is the harmonic mean over directions.", "The distance to the next band is the least at one k-point, among the states within 0.1 eV of the edge.", "Coordinates of k are in the reciprocal axes of the conventional cell.", "The remaining notes are on the crystal's structure and ground state.", "The gap in r²SCAN+rVV10 is typically 20 to 30% too narrow, by our tests."], "structure": {"cell": {"a": 5.961, "b": 12.711, "c": 8.429, "beta": 118.93}, "sites": [["Cu", "4e", 0.038, 0.1526, 0.4962], ["C", "4e", 0.0302, 0.0286, 0.0878], ["C", "4e", 0.0597, 0.2461, 0.3364], ["C", "4e", 0.4382, 0.5622, 0.8049], ["C", "4e", 0.479, 0.1013, 0.2545], ["N", "4e", 0.0555, 0.2013, 0.7207], ["N", "4e", 0.2914, 0.5657, 0.1319], ["N", "4e", 0.304, 0.0234, 0.2118], ["N", "4e", 0.3176, 0.0388, 0.6004], ["H", "4e", 0.0227, 0.6115, 0.4368], ["H", "4e", 0.0694, 0.0083, 0.8468], ["H", "4e", 0.3504, 0.637, 0.8017], ["H", "4e", 0.4294, 0.1803, 0.202]], "relaxed_in": "r²SCAN+rVV10", "starting_structure": "a measured one from the Crystallography Open Database"}, "values": {"electron_mass_mₑ": 2.0, "electron_masses_by_direction_mₑ": {"at 4° from the normal to the bc plane": 1.3, "along b": 1.8, "at 4° from c": 5.7}, "electron_density_of_states_mass_mₑ": 2.3, "effective_density_of_conduction_states_at_300_K_per_cm3": 8.7e+19, "conduction_bottom_at": "zone-boundary point k = (0.5, 0, 0)", "distance_to_the_next_conduction_band_eV": 0.09, "hole_mass_mₑ": 4.6, "hole_masses_by_direction_mₑ": {"along c": 1.9, "along b": 9.9, "normal to the bc plane": 36}, "hole_density_of_states_mass_mₑ": 11, "effective_density_of_valence_states_at_300_K_per_cm3": 9.6e+20, "valence_top_at": "near k = (0.22, 0, −0.51)", "distance_to_the_next_valence_band_eV": 0.0}, "ground_state": {"method": "r²SCAN+rVV10", "program": "dft", "energy_above_hull_meV_per_atom": 247, "magnetic_order": "none"}, "run_times": {"this_property": ["r²SCAN+rVV10 single point with band energies, 7 runs (52 atoms, 24 k-points): from 8 s (bands at 1 k-point) to 60 s (bands at 320 k-points) on 16 vCPUs (AMD EPYC), summing to 4.0 min.", "BoltzTraP2, band interpolation and Boltzmann transport (52 atoms, 13 bands, 521 irreducible k-points): 16 s on 4 vCPUs (Intel Xeon).", "Together these used 64 vCPU-minutes."]}}